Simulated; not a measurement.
{"formula": "MoPt12Zn3", "space_group": "P4/mmm", "property": "Bader charges", "method": {"name": "r²SCAN, with Bader's analysis of the density", "program": "our DFT code", "known_error": "In our tests on over 100 crystals, our DFT code's and VASP's mean charges of an element differed by 0.01 e in the median, and by about 0.3 e at most, in perchlorates, where our DFT code's match a calculation with all the electrons."}, "notes": ["Sites are numbered by element in the order of the structure's list, and are given only where an element's atoms differ by 0.05 e or more.", "A Bader charge is not an oxidation state: in a salt it's usually smaller, and in an alloy it also counts how the atoms share the space.", "Our own script averages the atoms' charges, and gives any maximum of the density on a bond between two like atoms of a non-metal or metalloid to those atoms.", "Electrons between the atoms, as in an electride, count as an atom's unless the density has a maximum there.", "The values leave out spin–orbit coupling."], "caution": "The crystal's structure or ground state is in some doubt; see the notes after the results.", "structure": {"cell": {"a": 3.905, "c": 15.615}, "sites": [["Mo", "1a", 0, 0, 0], ["Pt", "1c", 0.5, 0.5, 0], ["Pt", "1d", 0.5, 0.5, 0.5], ["Pt", "2h", 0.5, 0.5, 0.2499], ["Pt", "4i", 0, 0.5, 0.1238], ["Pt", "4i", 0, 0.5, 0.3758], ["Zn", "1b", 0, 0, 0.5], ["Zn", "2g", 0, 0, 0.2551]], "relaxed_in": "r²SCAN", "starting_structure": "a calculated one from the Alexandria database"}, "values": {"mean_charges_e": {"Mo": 1.31, "Pt": -0.31, "Zn": 0.79}, "charges_of_unlike_sites_e": {"Pt1": -0.38, "Pt2": -0.26, "Pt3": -0.3, "Pt4": -0.33, "Pt5": -0.28}, "mean_basin_volumes_Å3": {"Mo": 11.9, "Pt": 16.4, "Zn": 9.9}}, "ground_state": {"method": "r²SCAN", "program": "our DFT code", "energy_above_hull_meV_per_atom": 3, "magnetic_order": "ferromagnetic", "kind_of_order_is_decided_in_this_method": false}, "notes_on_the_results": {"notes": ["The remaining notes are on the crystal's structure and ground state.", "The magnetic order is undecided, since the lowest states are too close to rank with confidence. DFT often gives a metal weak moments that the real one lacks, so this one's may not be real."]}, "run_times": {"this_property": ["Our DFT code, r²SCAN single point with Bader charges (16 atoms, 1,152 k-points, spin-polarised): 3.6 min on 16 vCPUs (Intel Xeon)."]}}